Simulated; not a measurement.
{"formula": "CsGaHP3O10", "space_group": "P2/c", "property": "electric field gradients and quadrupole couplings", "method": {"name": "r²SCAN", "program": "dft", "known_error": "In our tests on 74 crystals, 83 quadrupole couplings of various elements lay typically 10% from the measured ones, and within 25% four times in five, though small ones can be far off."}, "notes": ["The gradients are for atoms at rest. Vzz is the tensor's principal value of largest size. A coupling is the size of eQVzz/h, for the isotope's tabulated quadrupole moment Q (Stone, IAEA, INDC(NDS)-0833, 2021). A site's number counts its element's sites in the structure's order.", "Our tests had no ²H. Where water or a CH₃, NH₃ or NH₄ group turns, a measured coupling is an average, and can be far smaller.", "The remaining notes are on the crystal's structure and ground state.", "The gap in r²SCAN is typically 20 to 30% too narrow, by our tests."], "values": {"sites": {"Cs": {"Vzz_1e21_V_per_m2": -10.2, "asymmetry": 0.55, "isotope": "133Cs", "quadrupole_coupling_size_MHz": 0.849, "highest_NQR_line_MHz": 0.176}, "Ga": {"Vzz_1e21_V_per_m2": 1.93, "asymmetry": 0.56, "Vzz_axis": "at 72° to its shortest bond (to O)", "isotope": "69Ga", "quadrupole_coupling_size_MHz": 7.96, "highest_NQR_line_MHz": 4.18}, "H": {"Vzz_1e21_V_per_m2": 0.62, "asymmetry": 0.35, "isotope": "2H", "quadrupole_coupling_size_MHz": 0.043, "highest_NQR_line_MHz": 0.036}, "P1": {"Vzz_1e21_V_per_m2": -6.36, "asymmetry": 0.44}, "P2": {"Vzz_1e21_V_per_m2": 6.26, "asymmetry": 0.13}, "O1": {"Vzz_1e21_V_per_m2": 9.8, "asymmetry": 0.49, "isotope": "17O", "quadrupole_coupling_size_MHz": 6.06, "highest_NQR_line_MHz": 1.74}, "O2": {"Vzz_1e21_V_per_m2": 10.0, "asymmetry": 0.24, "isotope": "17O", "quadrupole_coupling_size_MHz": 6.19, "highest_NQR_line_MHz": 1.84}, "O3": {"Vzz_1e21_V_per_m2": 10.1, "asymmetry": 0.47, "isotope": "17O", "quadrupole_coupling_size_MHz": 6.27, "highest_NQR_line_MHz": 1.81}, "O4": {"Vzz_1e21_V_per_m2": 13.7, "asymmetry": 0.33, "isotope": "17O", "quadrupole_coupling_size_MHz": 8.47, "highest_NQR_line_MHz": 2.49}, "O5": {"Vzz_1e21_V_per_m2": 9.83, "asymmetry": 0.38, "isotope": "17O", "quadrupole_coupling_size_MHz": 6.08, "highest_NQR_line_MHz": 1.78}}}, "structure": {"cell": {"a": 8.82, "b": 4.989, "c": 11.838, "beta": 117.06}, "sites": [["Cs", "2e", 0, 0.4893, 0.25], ["Ga", "2b", 0.5, 0.5, 0], ["H", "2a", 0, 0, 0], ["P", "2f", 0.5, 0.2609, 0.25], ["P", "4g", 0.2771, 0.0003, 0.0058], ["O", "4g", 0.0868, 0.0569, 0.9506], ["O", "4g", 0.3081, 0.2948, 0.496], ["O", "4g", 0.3552, 0.185, 0.9455], ["O", "4g", 0.3563, 0.0659, 0.1559], ["O", "4g", 0.4226, 0.4146, 0.3195]], "relaxed_in": "r²SCAN", "starting_structure": "a measured one from the Crystallography Open Database"}, "ground_state": {"method": "r²SCAN", "program": "dft", "energy_above_hull_meV_per_atom": 0, "magnetic_order": "none"}, "notes_on_the_results": {"notes": ["By Löwdin's projections, Ga's p orbital along the axis of Vzz holds 0.41 electrons, and the two across it 0.42 each on average. These counts move charge from anions to cations, so they compare only between sites with like neighbours, and to about 0.03 electron. In our tests an imbalance of under 0.2 electron followed the gradient poorly."]}, "run_times": {"this_property": ["r²SCAN single point with electric field gradients (32 atoms, 96 k-points): 13 s on 16 vCPUs (AMD EPYC).", "r²SCAN single point (32 atoms, 96 k-points): 21 s on 16 vCPUs (AMD EPYC).", "Together these used 9.1 vCPU-minutes."]}}